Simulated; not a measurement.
{"formula": "Y4NiB14", "space_group": "P4/mnc", "property": "relaxed structure and formation energy", "method": {"name": "r²SCAN", "program": "dft", "known_error": "On alloys and other crystals with few anions or none in our tests, it missed measured formation enthalpies by 0.05 eV per atom and volumes by 1.5% on average. Its competing phases and elements may have used any of our builds. Put on one zero, their energies agreed within 0.13 meV per atom in nine of ten, but about one magnetic run in fifty ended in another state."}, "notes": ["A learned potential took the relaxation's first steps, and DFT finished it. No distortion of lower symmetry was looked for, except any that an order of spins or orbitals brings, so the crystal may be unstable against one.", "The hull is built from a list of measured and predicted phases of these elements, in the same method. Most of those were relaxed by a learned potential and then loosely by DFT, which in a few left the potential's cell as it was.", "In our tests the cohesive energies of 22 transition metals missed by 0.4 eV per atom on average, and a compound carries its elements' errors in proportion.", "The states at the Fermi level are averaged over about 0.1 eV.", "A label such as B1 counts that element's sites, in the structure's order.", "The formation energy is relative to hcp Y (ferromagnetic in r²SCAN, unlike the real metal; the moments lower that metal by about 40 meV per Y atom), ferromagnetic fcc Ni and α-rhombohedral B.", "Our list of phases has no other structure of this formula, so none was compared."], "structure": {"cell": {"a": 7.228, "c": 7.492}, "sites": [["Y", "8h", 0.1937, 0.3311, 0], ["Ni", "2a", 0, 0, 0], ["B", "4e", 0, 0, 0.3886], ["B", "8g", 0.0895, 0.5895, 0.25], ["B", "16i", 0.039, 0.8261, 0.2316]], "relaxed_in": "r²SCAN", "before_relaxation": {"source": "a guess, made by putting other elements into another crystal's structure, and relaxing or resizing it with learned potentials", "space_group": "P4/mnc", "cell": {"a": 7.24, "c": 7.49}, "sites": [["Y", "8h", 0.1943, 0.3305, 0], ["Ni", "2a", 0, 0, 0], ["B", "4e", 0, 0, 0.3884], ["B", "8g", 0.089, 0.589, 0.25], ["B", "16i", 0.0387, 0.826, 0.2308]]}}, "values": {"formation_energy_eV_per_atom": -0.675, "energy_above_hull_meV_per_atom": 0, "cohesive_energy_eV_per_atom": 6.35, "band_gap_eV": 0.0, "states_at_fermi_level_per_eV_per_atom": 0.13, "unenhanced_sommerfeld_coefficient_mJ_per_K2_per_mol_of_atoms": 0.31, "density_g_per_cm3": 4.8, "volume_Å3_per_atom": 10.3, "magnetic_order": "none", "dimensions_of_bonding": 3, "is_polar": false, "nearest_neighbours_Å": {"B–B": 1.67, "Ni–B": 2.16, "Y–B": 2.66}, "neighbours": {"Y": "16 B at 2.66 to 3.00 Å, 1 Ni at 2.77 Å and 2 Y at 3.58 Å", "Ni": "8 B at 2.16 Å and 4 Y at 2.77 Å [2 more B at 2.91 Å]", "B1": "5 B (1 at 1.67 and 4 at 1.74 Å) and 4 Y at 2.66 Å", "B2": "3 B (2 at 1.75 and 1 at 1.83 Å) and 6 Y (2 at 2.75, 2 at 2.83 and 2 at 3.00 Å)", "B3": "4 B (1 at 1.74, 1 at 1.75 and 2 at 1.82 Å), 1 Ni at 2.16 Å and 4 Y at 2.67 to 2.79 Å"}, "lowest_mixture_of_other_formulas": [{"formula": "YB4", "space_group": "P4/mbm", "share_of_atoms": 0.439, "formation_energy_eV_per_atom": -0.66, "structure_is_from": "the Materials Project"}, {"formula": "YNiB4", "space_group": "I4/mmm", "share_of_atoms": 0.316, "formation_energy_eV_per_atom": -0.631, "structure_is_from": "the Materials Project"}, {"formula": "Y2B5", "space_group": "P2_1/c", "share_of_atoms": 0.246, "formation_energy_eV_per_atom": -0.668, "structure_is_by_analogy": true}], "energy_above_that_mixture_meV_per_atom": -22}, "notes_on_the_results": {"notes": ["The relaxed crystal is itself among the listed phases, one built by analogy with a form of Ho₄NiB₁₄.", "No lower state came from starting with parallel or opposed spins.", "It has no gap, as the valence and conduction bands overlap, by at least 0.35 eV."]}, "run_times": {"relaxation_and_ground_state": ["The learned potential PET-OMat, first guess at the structure, which DFT may not use (38 atoms): 17 s on 4 vCPUs (AMD EPYC).", "r²SCAN single point (38 atoms, 36 k-points, spin-polarised): 21 s on 4 vCPUs (AMD EPYC).", "r²SCAN single point, 11 runs: from 7 s (38 atoms, 5×5×5 k-mesh, light settings) to 37 s (76 atoms, 4×4×4 k-mesh, spin-polarised, light settings) on 16 vCPUs (AMD EPYC), summing to 3.1 min.", "r²SCAN relaxation (38 atoms, 96 k-points, 6 steps): 15 s on 16 vCPUs (AMD EPYC).", "r²SCAN single point with band energies, 4 runs (38 atoms, 108 k-points): from 9 s (bands at 13 k-points) to 22 s (bands at 212 k-points) on 16 vCPUs (AMD EPYC), summing to 66 s.", "Together these used 74 vCPU-minutes."]}}